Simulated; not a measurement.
{"formula": "VO", "space_group": "Pmmn", "property": "sound speeds, the Debye temperature, and rough estimates of the thermal conductivity", "method": {"name": "Christoffel's equation for sound, starting from the crystal as relaxed in r²SCAN+D3", "program": "dft", "run_in": "r²SCAN+D3", "by_quantity": ["Debye temperature, longitudinal speed of sound, transverse speed of sound: r²SCAN+D3, from the elastic constants"], "in_general": "The elastic constants, from strained cells in the ground state's own method, give the speeds and the Debye temperature. Cahill's model gives the conductivity of a glass, and Slack's formula a rough one for the crystal, with no scattering calculated and the anharmonicity guessed from Poisson's ratio. In our test on 51 measured crystals, with r²SCAN's elastic constants, Slack's was typically off by a factor of 2.6, either way. The ground state's own program gives the stresses. Our own scripts fit the elastic constants to them, and apply the published formulas.", "caveats": ["Real VO has many of both its V and its O sites empty. This is the ideal structure, with none empty."]}, "values": {"longitudinal_sound_speed_of_a_polycrystal_in_km/s": 7.54, "shear_sound_speed_of_a_polycrystal_in_km/s": 4.19, "Debye_mean_of_the_sound_speeds_in_km/s": 4.43, "highest_sound_speed_in_any_direction_in_km/s": 9.39, "lowest_sound_speed_in_any_direction_in_km/s": 2.92, "acoustic_impedance_of_a_polycrystal_in_MRayl": 43.8, "Debye_temperature_from_the_elastic_constants_in_K": 621, "least_lattice_thermal_conductivity_at_300_K_by_Cahill's_model_in_W/(m_K)": 1.48, "lattice_thermal_conductivity_at_300_K_by_Slack's_formula_in_W/(m_K)": 26.5}, "structure": {"origin_choice": 2, "cell": {"a": 3.14, "b": 4.22, "c": 2.889}, "sites": [["V", "2a", 0.25, 0.25, 0.203], ["O", "2b", 0.25, 0.75, 0.2924]], "relaxed_in": "r²SCAN+D3", "starting_structure": "a calculated one from the Materials Project"}, "notes_on_the_results": {"notes": ["Sound, from the elastic constants by the DFT code's r²SCAN+D3: in a polycrystal 7.54 km/s lengthwise and 4.19 in shear, from a bulk modulus of 194 GPa, a shear modulus of 102 GPa and a density of 5.81 g/cm³. Its acoustic impedance is 43.8 MRayl.", "The three waves' speeds in km/s are 8.47, 6.20 and 3.02 along a; 8.84, 3.02 and 2.92 along b; 7.20, 6.20 and 2.92 along c. Over all directions they range from 2.92 to 9.39.", "Debye temperature: 621 K, from a mean speed of 4.43 km/s, which is over the single crystal's directions and weights the slowest waves most.", "Cahill's model gives 1.48 W/(m K) at 300 K for the conductivity that its lattice would have as a glass, which is roughly the least that it could have.", "Slack's formula gives 26 W/(m K) at 300 K, for 4 atoms in the primitive cell and a Grüneisen parameter of 1.64, which is only guessed from Poisson's ratio, 0.28. No scattering of phonons was calculated."]}, "run_times": {"this_calculation": ["r²SCAN+D3 relaxation in a fixed cell for the elastic constants, 7 runs (8 atoms, 240 k-points, spin-polarised): from 7 s (1 step) to 47 s (3 steps) on 16 vCPUs (Intel Xeon), summing to 2.4 min."]}}